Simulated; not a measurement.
{"formula": "AgIrCl2F4", "space_group": "C2/m", "property": "electric field gradients and quadrupole couplings", "method": {"name": "r²SCAN", "program": "dft", "known_error": "These runs use the DFT code's usual PAW data, as the ground state did."}, "notes": ["The gradients are for atoms at rest. Vzz is the tensor's principal value of largest size. A coupling is the size of eQVzz/h, for the isotope's tabulated quadrupole moment Q (Stone, IAEA, INDC(NDS)-0833, 2021).", "Spin–orbit coupling is left out, which can move the gradients at and beside Ir. In our tests it moved some heavy elements' by next to nothing, and Bi's in Bi₂Se₃ by over half.", "The gradients are those of the magnetic state, whose order, uneven filling of the orbitals or slight distortion can give a site a gradient or an asymmetry that the structure's symmetry forbids. Where it makes a site's atoms differ, the largest is given. An NQR line leaves out the hyperfine field of that order, which would split it.", "The gradient at Ir depends on how its open d shell is filled, which spin–orbit coupling, left out here, can change. In our tests on four salts of Fe with nearly degenerate d orbitals, the splittings were mostly 1.6 to 3 times too large.", "The remaining notes are on the crystal's structure and ground state.", "Without a U, r²SCAN can turn an insulating oxide or halide with moments into a metal.", "The magnetic orders were compared without spin–orbit coupling, which is strong on Ir, and can change which is lowest.", "r²SCAN can give a metal moments that are too large, or that the real one lacks, and can choose the wrong order."], "caution": "Some of these results are doubtful; see the notes after them.", "values": {"sites": {"Ag": {"Vzz_1e21_V_per_m2": 3.7, "asymmetry": 0.77}, "Ir": {"Vzz_1e21_V_per_m2": -23.5, "asymmetry": 0.48, "Vzz_axis": "along a", "isotope": "191Ir", "quadrupole_coupling_size_MHz": 464, "highest_NQR_line_MHz": 241}, "Cl": {"Vzz_1e21_V_per_m2": 18.7, "asymmetry": 0.47, "isotope": "35Cl", "quadrupole_coupling_size_MHz": 36.9, "highest_NQR_line_MHz": 19.1}, "F": {"Vzz_1e21_V_per_m2": 17.9, "asymmetry": 0.31}}}, "structure": {"cell": {"a": 9.154, "b": 6.703, "c": 5.058, "beta": 118.6}, "sites": [["Ag", "2a", 0, 0, 0], ["Ir", "2d", 0, 0.5, 0.5], ["Cl", "4i", 0.2519, 0, 0.5087], ["F", "8j", 0.0809, 0.2966, 0.7997]], "relaxed_in": "r²SCAN", "starting_structure": "a calculated one, made by putting other elements into a structure from the Materials Project or the Crystallography Open Database and relaxing it with the learned potential PET-OMat"}, "ground_state": {"method": "r²SCAN", "program": "dft", "energy_above_hull_meV_per_atom": 0, "magnetic_order": "ferromagnetic", "kind_of_order_is_decided_in_this_method": false}, "notes_on_the_results": {"notes": ["By Löwdin's projections in the DFT code, Ir's d orbitals hold 6.74 electrons, and dxy + dx²−y² − (dxz + dyz)/2 − dz² is −0.60, with z along the axis of Vzz. These counts move charge from anions to cations, so they compare only between sites with like neighbours, and to about 0.03 electron. A positive imbalance makes Vzz more positive, but uneven p orbitals, which aren't counted, often outweigh it.", "The gradient at Ir is less sure than the known error says.", "At Ag, Cl and F, a coarser mesh of k-points may change the gradient by up to a quarter, or by 0.04 × 10²¹ V/m² where it is small.", "The remaining notes are on the crystal's structure and ground state.", "The crystal's relaxation began in space group P-1 with 8 atoms in the primitive cell, and ended within 0.03 Å of the higher symmetry of space group C2/m.", "The magnetic order is undecided, since the lowest states are too close to rank with confidence."]}, "run_times": {"this_property": ["r²SCAN single point with electric field gradients (8 atoms, 3,024 k-points, spin-polarised): 3.6 min on 16 vCPUs (Intel Xeon).", "r²SCAN single point with electric field gradients on a coarser k-mesh as a check (8 atoms, 1,573 k-points, spin-polarised): 72 s on 16 vCPUs (Intel Xeon).", "r²SCAN single point (8 atoms, 768 k-points, spin-polarised): 46 s on 16 vCPUs (AMD EPYC).", "Together these used 89 vCPU-minutes."]}}